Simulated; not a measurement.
{"formula": "Cs3NbCl7", "space_group": "P4/mbm", "property": "orbital make-up of the electronic states", "method": {"name": "r²SCAN+rVV10, with Löwdin's projections of the states", "program": "our DFT code", "known_error": "In our tests on 61 crystals, our DFT code and VASP agreed within 0.05 eV on a centre and 1 point on a share nine times in ten, but another choice of orbitals often changes a share by 10 to 60% of itself, and typically moves a centre by 0.1 eV, or by 0.3 for an early metal's d and 0.7 for a metal's p."}, "notes": ["Our DFT code projects the states on free atoms' orbitals, made orthogonal by Löwdin's method, and our own script averages over energy, so counts and shares are approximate.", "A shell's centre is the mean energy of the middle 80% of its filled states, over all its element's atoms, and its marks are the means around their 10% and 90% points. Its count includes its share of the bonds, so a formally empty shell has one too.", "Energies are from the valence-band top, and states are counted down to −17 eV. A shell may have gaps between its marks, so its centre is a mean and needn't be a level. Weight in a distant band can pull a mark far out, and the centre too.", "The shares of the highest filled and the lowest empty state are means over any states that are degenerate with them. Those within 0.3 eV can differ, since a flatter band nearby can outweigh that state.", "The rest of the states lies in shells that aren't named, such as most elements' outer s, or in no orbital, as between the atoms. Most metals' empty p shells aren't projected on, so their neighbours' counts and shares take in part of that weight.", "The empty d shell of Cs isn't projected on, so the other atoms' shares take in part of that weight.", "These states are calculated without spin–orbit coupling, which would split Cs 5p.", "The remaining notes are on the crystal's structure and ground state.", "Without a U, the gap in r²SCAN+rVV10 of a compound with moments on an open d shell can be several times too narrow.", "r²SCAN+rVV10 can choose the wrong magnetic order, or give one to a crystal that really has none."], "caution": "The crystal's structure or ground state is in some doubt; see the notes after the results.", "values": {"filled_shells": {"Cs 5p": {"electrons_per_atom": 6.0, "centre_eV": -8.13, "lower_mark_eV": -8.3, "upper_mark_eV": -7.7}, "Nb 4d": {"electrons_per_atom": 3.5, "centre_eV": null, "lower_mark_eV": null, "upper_mark_eV": -0.1}, "Cl 3p": {"electrons_per_atom": 5.5, "centre_eV": -3.54, "lower_mark_eV": -5.2, "upper_mark_eV": -2.0}}, "shares_within_0.3_eV_of_the_valence_band_top_percent": {"Nb 4d": 67, "Cl 3p": 28, "the rest": 4}, "shares_within_0.3_eV_of_the_conduction_band_bottom_percent": {"Nb 4d": 72, "Cl 3p": 23, "the rest": 5}, "shares_of_the_highest_filled_state_percent": {"Nb 4d": 66, "Cl 3p": 31, "the rest": 3}, "shares_of_the_lowest_empty_state_percent": {"Nb 4d": 73, "Cl 3p": 20, "the rest": 7}, "other_spins_edge_below_the_valence_band_top_eV": 1.77, "other_spins_edge_above_the_conduction_band_bottom_eV": 0.45, "top_and_bottom_have_opposite_spins": false}, "structure": {"cell": {"a": 10.024, "c": 7.146}, "sites": [["Cs", "2a", 0, 0, 0], ["Cs", "4h", 0.1774, 0.6774, 0.5], ["Nb", "2d", 0, 0.5, 0], ["Cl", "2b", 0, 0, 0.5], ["Cl", "4g", 0.1714, 0.6714, 0], ["Cl", "8k", 0.3798, 0.8798, 0.2383]], "relaxed_in": "r²SCAN+rVV10", "starting_structure": "a calculated one from the Alexandria database"}, "ground_state": {"method": "r²SCAN+rVV10", "program": "our DFT code", "energy_above_hull_meV_per_atom": 37, "magnetic_order": "ferromagnetic", "kind_of_order_is_decided_in_this_method": false}, "notes_on_the_results": {"notes": ["Part of Nb 4d lies far down, among the s bands, which pull its lower mark down to −11.6 eV, and can pull its centre too, which comes out at −4.51 eV, so neither is given as a value.", "The highest energy at which Cs 5p holds most of the states is −7.86 eV, and the next band begins 2.20 eV above that.", "The remaining notes are on the crystal's structure and ground state.", "The magnetic order is undecided, since the lowest states are too close to rank with confidence. The spins lie 7.1 Å or more apart and hardly couple, so they would be paramagnetic at all but the lowest temperatures.", "The gap depends on the order: in r²SCAN+rVV10 and on the same k-points, another state, with opposed spins and no net moment, has a gap that is 0.13 eV wider."]}, "run_times": {"this_property": ["Our DFT code, r²SCAN+rVV10 single point with density of states (22 atoms, 36 k-points, 288-point k-mesh for the density of states, spin-polarised): 69 s on 16 vCPUs (AMD EPYC)."]}}